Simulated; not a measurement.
{"formula": "NpGe2F8", "space_group": "C2/m", "property": "band gap", "method": {"name": "HSE06, without phonons or spin–orbit coupling", "program": "dft", "known_error": "We have no test on such magnets, and in our tests on four magnetic dioxides of actinides HSE06 missed the measured gap by 0.3 eV on average."}, "notes": ["The least direct gap is taken within one spin.", "HSE06's band edges were sought on its k-mesh, at points where the ground state's bands lie at or near their edges, and where its own levels pointed to a narrower gap. So a place that symmetry doesn't fix is usually taken from those bands, and is only rough.", "Spin–orbit coupling, which is left out, splits a partly filled f shell, and may change this gap markedly.", "Coordinates of k are in the reciprocal axes of the conventional cell.", "The remaining notes are on the crystal's structure and ground state.", "A partly filled 5f shell has several states in r²SCAN, and a calculation can end in one that is up to 0.1 eV per atom above the lowest, with another gap and another ranking of the magnetic orders.", "The ground state's moments on neptunium are the spins alone, without the orbital moments that spin–orbit coupling brings. The real moments on neptunium, and their order, may be quite different, or they may vanish.", "r²SCAN puts the filled 5f levels of neptunium too high and the empty ones too low, so the real gap may be much wider than r²SCAN's, as it was by 1.5 to 2 eV in our tests of three dioxides.", "r²SCAN+rVV10 can choose the wrong magnetic order, or give one to a crystal that really has none."], "caution": "Some of these results are doubtful; see the notes after them.", "structure": {"cell": {"a": 13.361, "b": 5.021, "c": 4.767, "beta": 98.35}, "sites": [["Np", "2a", 0, 0, 0], ["Ge", "4i", 0.3348, 0, 0.4088], ["F", "4i", 0.1441, 0, 0.8739], ["F", "4i", 0.4207, 0, 0.1396], ["F", "8j", 0.083, 0.2472, 0.3686]], "relaxed_in": "r²SCAN+rVV10", "starting_structure": "a calculated one from the Alexandria database"}, "values": {"band_gap_eV": 2.98, "gap_type": "indirect", "valence_top_at": "Γ", "conduction_bottom_at": "near k = (0.98, 0.36, −0.5)", "least_direct_gap_eV": 3.07, "least_direct_gap_at": "Γ", "band_gap_with_spin_orbit_eV": null}, "ground_state": {"method": "r²SCAN+rVV10", "program": "dft", "energy_above_hull_meV_per_atom": 87, "band_gap_eV": 1.52, "band_gap_with_spin_orbit_eV": 1.47, "magnetic_order": "ferromagnetic", "kind_of_order_is_decided_in_this_method": false}, "notes_on_the_results": {"notes": ["Both edges belong to the majority spin.", "HSE06's state is the lower of two that were found with the d or f orbitals filled differently, by 5 meV per atom.", "HSE06 with spin–orbit coupling isn't set up here for magnets. The change that the coupling makes in r²SCAN+rVV10 would leave a gap of 2.94 eV, but what it does to this partly filled shell there needn't hold in HSE06.", "The remaining notes are on the crystal's structure and ground state.", "The crystal's relaxation moved far from the starting structure.", "The magnetic order is undecided, since the lowest states are too close to rank with confidence.", "The gap depends on the order: in r²SCAN+rVV10 and on the same k-points, another state, with opposed spins and no net moment, has a gap that is 0.07 eV wider."]}, "run_times": {"this_property": ["HSE06 single point with band energies, 2 runs (11 atoms, 48 k-points, bands at 6 k-points, spin-polarised): 2.3 to 5.7 min each on 16 vCPUs.", "PBEsol+U single point, 2 runs (11 atoms, 15 k-points, spin-polarised): 6 to 14 s each on 4 vCPUs (Intel Xeon).", "PBEsol+U search for the lowest filling of the orbitals (11 atoms, 15 k-points, spin-polarised, light settings): 76 s on 4 vCPUs (Intel Xeon).", "Together these used 2.2 vCPU-hours."]}}